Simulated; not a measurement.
{"series": "On amorphous AlF₃, one Al atom takes one Me₂amd after another", "what_changes": "their number", "about": "These values are gathered from the members' own records, and the series may have further members that aren't given here. A pair of members is compared in the methods that have both. The methods disagree on it if two put it in opposite orders, each by more than any stated margin, and it's otherwise too close to tell if one is within that margin. Signs are counted likewise. A percentage is null where the mean size is within the margin. Agreement between methods doesn't show that they're right.", "quantities": [{"quantity": "the energy to take up the last ligand from its acid, in eV", "methods_and_checks": ["A model of a step in thermal atomic layer etching. Materials and reagents are varied systematically, so this pair needn't be a known or workable etch. Each value is the energy of its equation's right side less the left, so a large positive one is a very unfavourable step. What isn't in square brackets is a gas. Each gas is the one written molecule, though some would condense or form dimers, as those of Al and Ga do strongly. Plane-wave PAW DFT, with no zero-point terms. Learned potentials proposed the structures, r²SCAN+rVV10 converged them, and any other method is a single point on those. RPBE has no dispersion term, so can put a state that dispersion binds, as it does a large adsorbed molecule, far too high. This sort missed our check against the temperatures at which chlorosilanes and TiCl₄ begin to etch fluoride powders, which tests only an order. Over 17 cases, the energy of an atom's whole removal from one flat face in r²SCAN+rVV10 put 28 of 38 like pairs (74%) in the measured order, where the mark was 75% and chance gives 50%. Those cases rest on seven slabs, and no other ligand or sort of surface was tested. With two or more ligands on the atom, one search alone can miss a far lower form. "], "members": [{"member": "1", "note": "[surface] + H(Me₂amd) → [Al with 1 Me₂amd] + HF. Me₂amd is N,N'-dimethylacetamidinate. Its own record lists a doubt.", "r²SCAN+rVV10": 0.03, "HSE06-D3(BJ)": -0.06, "rev-vdW-DF2": 0.01, "RPBE": 0.42, "ωB97M-V": -0.03}, {"member": "2", "note": "[Al with 1 Me₂amd] + H(Me₂amd) → [Al with 2 Me₂amd] + HF. With 2 Me₂amd, 1 of the surface's own F has gone to a new site, and that state's energy includes this, on which the methods can differ much. Me₂amd is N,N'-dimethylacetamidinate. Its own record lists a doubt.", "r²SCAN+rVV10": 0.0, "HSE06-D3(BJ)": -0.16, "rev-vdW-DF2": 0.01, "RPBE": 1.2, "ωB97M-V": -0.13}, {"member": "3", "note": "[Al with 2 Me₂amd] + H(Me₂amd) → [Al with 3 Me₂amd] + HF. With 2 Me₂amd, 1 of the surface's own F has gone to a new site, and that state's energy includes this, on which the methods can differ much. With 3 Me₂amd, the Al atom has moved 3.0 Å from its site, and is already partly removed. Me₂amd is N,N'-dimethylacetamidinate. By a learned potential, the surface with 3 Me₂amd on its Al atom and 3 F fewer is metastable by about 1.2 eV. Its own record lists a doubt.", "r²SCAN+rVV10": 1.5, "HSE06-D3(BJ)": 1.31, "rev-vdW-DF2": 1.3, "RPBE": 1.81, "ωB97M-V": 1.34}], "agreement": {"margin": 0.03, "all methods but RPBE": {"on_each_member's_sign": {"agree": 1, "disagree": 0, "too_close_to_tell": 2}, "on_each_pair's_order": {"agree": 2, "disagree": 0, "too_close_to_tell": 1}}, "all methods": {"on_each_member's_sign": {"agree": 1, "disagree": 2}, "on_each_pair's_order": {"agree": 2, "disagree": 1}}, "HSE06-D3(BJ) against r²SCAN+rVV10": {"on_each_member's_sign": {"agree": 1, "disagree": 0, "too_close_to_tell": 2}, "on_each_pair's_order": {"agree": 2, "disagree": 0, "too_close_to_tell": 1}, "mean_difference": -0.147, "mean_absolute_difference_as_percent_of_the_mean_size": 28.8, "mean_absolute_difference_in_changes_between_members_as_percent_of_their_mean_size": 6.7}, "rev-vdW-DF2 against r²SCAN+rVV10": {"on_each_member's_sign": {"agree": 1, "disagree": 0, "too_close_to_tell": 2}, "on_each_pair's_order": {"agree": 2, "disagree": 0, "too_close_to_tell": 1}, "mean_difference": -0.07, "mean_absolute_difference_as_percent_of_the_mean_size": 15.0, "mean_absolute_difference_in_changes_between_members_as_percent_of_their_mean_size": 14.0}, "ωB97M-V against r²SCAN+rVV10": {"on_each_member's_sign": {"agree": 1, "disagree": 0, "too_close_to_tell": 2}, "on_each_pair's_order": {"agree": 2, "disagree": 0, "too_close_to_tell": 1}, "mean_difference": -0.117, "mean_absolute_difference_as_percent_of_the_mean_size": 22.9, "mean_absolute_difference_in_changes_between_members_as_percent_of_their_mean_size": 6.7}, "RPBE against r²SCAN+rVV10": {"on_each_member's_sign": {"agree": 1, "disagree": 0, "too_close_to_tell": 2}, "on_each_pair's_order": {"agree": 2, "disagree": 0, "too_close_to_tell": 1}, "mean_difference": 0.633, "mean_absolute_difference_as_percent_of_the_mean_size": 124.2, "mean_absolute_difference_in_changes_between_members_as_percent_of_their_mean_size": 59.3}}}, {"quantity": "the energy for the atom to leave with its ligands, in eV", "methods_and_checks": ["A model of a step in thermal atomic layer etching. Materials and reagents are varied systematically, so this pair needn't be a known or workable etch. Each value is the energy of its equation's right side less the left, so a large positive one is a very unfavourable step. What isn't in square brackets is a gas. Each gas is the one written molecule, though some would condense or form dimers, as those of Al and Ga do strongly. Plane-wave PAW DFT, with no zero-point terms. Learned potentials proposed the structures, r²SCAN+rVV10 converged them, and any other method is a single point on those. RPBE has no dispersion term, so can put a state that dispersion binds, as it does a large adsorbed molecule, far too high. This sort missed our check against the temperatures at which chlorosilanes and TiCl₄ begin to etch fluoride powders, which tests only an order. Over 17 cases, the energy of an atom's whole removal from one flat face in r²SCAN+rVV10 put 28 of 38 like pairs (74%) in the measured order, where the mark was 75% and chance gives 50%. Those cases rest on seven slabs, and no other ligand or sort of surface was tested. With two or more ligands on the atom, one search alone can miss a far lower form. "], "members": [{"member": "1", "note": "[Al with 1 Me₂amd] → [vacancy] + AlF₂(Me₂amd). Its own record lists a doubt.", "r²SCAN+rVV10": 3.94, "HSE06-D3(BJ)": 3.51, "rev-vdW-DF2": 3.32, "RPBE": 1.75, "ωB97M-V": 3.84}, {"member": "2", "note": "[Al with 2 Me₂amd] → [vacancy] + AlF(Me₂amd)₂. With 2 Me₂amd, 1 of the surface's own F has gone to a new site, and that state's energy includes this, on which the methods can differ much. Its own record lists a doubt.", "r²SCAN+rVV10": 4.56, "HSE06-D3(BJ)": 4.21, "rev-vdW-DF2": 3.91, "RPBE": 1.33, "ωB97M-V": 4.58}, {"member": "3", "note": "[Al with 3 Me₂amd] → [vacancy] + Al(Me₂amd)₃. With 3 Me₂amd, the Al atom has moved 3.0 Å from its site, and is already partly removed. By a learned potential, the surface with 3 Me₂amd on its Al atom and 3 F fewer is metastable by about 1.2 eV. Its own record lists a doubt.", "r²SCAN+rVV10": 3.79, "HSE06-D3(BJ)": 3.57, "rev-vdW-DF2": 3.29, "RPBE": 0.54, "ωB97M-V": 3.97}], "agreement": {"margin": 0.03, "all methods but RPBE": {"on_each_member's_sign": {"agree": 3, "disagree": 0}, "on_each_pair's_order": {"agree": 2, "disagree": 1}}, "all methods": {"on_each_member's_sign": {"agree": 3, "disagree": 0}, "on_each_pair's_order": {"agree": 1, "disagree": 2}}, "HSE06-D3(BJ) against r²SCAN+rVV10": {"on_each_member's_sign": {"agree": 3, "disagree": 0}, "on_each_pair's_order": {"agree": 2, "disagree": 1}, "mean_difference": -0.333, "mean_absolute_difference_as_percent_of_the_mean_size": 8.1, "mean_absolute_difference_in_changes_between_members_as_percent_of_their_mean_size": 27.3}, "rev-vdW-DF2 against r²SCAN+rVV10": {"on_each_member's_sign": {"agree": 3, "disagree": 0}, "on_each_pair's_order": {"agree": 2, "disagree": 0, "too_close_to_tell": 1}, "mean_difference": -0.59, "mean_absolute_difference_as_percent_of_the_mean_size": 14.4, "mean_absolute_difference_in_changes_between_members_as_percent_of_their_mean_size": 19.5}, "ωB97M-V against r²SCAN+rVV10": {"on_each_member's_sign": {"agree": 3, "disagree": 0}, "on_each_pair's_order": {"agree": 2, "disagree": 1}, "mean_difference": 0.0333, "mean_absolute_difference_as_percent_of_the_mean_size": 2.4, "mean_absolute_difference_in_changes_between_members_as_percent_of_their_mean_size": 36.4}, "RPBE against r²SCAN+rVV10": {"on_each_member's_sign": {"agree": 3, "disagree": 0}, "on_each_pair's_order": {"agree": 2, "disagree": 1}, "mean_difference": -2.89, "mean_absolute_difference_as_percent_of_the_mean_size": 70.5, "mean_absolute_difference_in_changes_between_members_as_percent_of_their_mean_size": 137.7}}}, {"quantity": "the energy of the whole removal from this site, in eV", "methods_and_checks": ["A model of a step in thermal atomic layer etching. Materials and reagents are varied systematically, so this pair needn't be a known or workable etch. Each value is the energy of its equation's right side less the left, so a large positive one is a very unfavourable step. What isn't in square brackets is a gas. Each gas is the one written molecule, though some would condense or form dimers, as those of Al and Ga do strongly. Plane-wave PAW DFT, with no zero-point terms. Learned potentials proposed the structures, r²SCAN+rVV10 converged them, and any other method is a single point on those. RPBE has no dispersion term, so can put a state that dispersion binds, as it does a large adsorbed molecule, far too high. This sort missed our check against the temperatures at which chlorosilanes and TiCl₄ begin to etch fluoride powders, which tests only an order. Over 17 cases, the energy of an atom's whole removal from one flat face in r²SCAN+rVV10 put 28 of 38 like pairs (74%) in the measured order, where the mark was 75% and chance gives 50%. Those cases rest on seven slabs, and no other ligand or sort of surface was tested. With two or more ligands on the atom, one search alone can miss a far lower form. "], "members": [{"member": "1", "note": "[surface] + H(Me₂amd) → [vacancy] + AlF₂(Me₂amd) + HF. Its own record lists a doubt.", "r²SCAN+rVV10": 3.98, "HSE06-D3(BJ)": 3.45, "rev-vdW-DF2": 3.33, "RPBE": 2.18, "ωB97M-V": 3.8}, {"member": "2", "note": "[surface] + 2 H(Me₂amd) → [vacancy] + AlF(Me₂amd)₂ + 2 HF. Its own record lists a doubt.", "r²SCAN+rVV10": 4.59, "HSE06-D3(BJ)": 4.0, "rev-vdW-DF2": 3.93, "RPBE": 2.96, "ωB97M-V": 4.42}, {"member": "3", "note": "[surface] + 3 H(Me₂amd) → [vacancy] + Al(Me₂amd)₃ + 3 HF. Its own record lists a doubt.", "r²SCAN+rVV10": 5.33, "HSE06-D3(BJ)": 4.66, "rev-vdW-DF2": 4.61, "RPBE": 3.98, "ωB97M-V": 5.14}], "agreement": {"margin": 0.03, "all methods but RPBE": {"on_each_member's_sign": {"agree": 3, "disagree": 0}, "on_each_pair's_order": {"agree": 3, "disagree": 0}}, "all methods": {"on_each_member's_sign": {"agree": 3, "disagree": 0}, "on_each_pair's_order": {"agree": 3, "disagree": 0}}, "HSE06-D3(BJ) against r²SCAN+rVV10": {"on_each_member's_sign": {"agree": 3, "disagree": 0}, "on_each_pair's_order": {"agree": 3, "disagree": 0}, "mean_difference": -0.597, "mean_absolute_difference_as_percent_of_the_mean_size": 12.9, "mean_absolute_difference_in_changes_between_members_as_percent_of_their_mean_size": 10.4}, "rev-vdW-DF2 against r²SCAN+rVV10": {"on_each_member's_sign": {"agree": 3, "disagree": 0}, "on_each_pair's_order": {"agree": 3, "disagree": 0}, "mean_difference": -0.677, "mean_absolute_difference_as_percent_of_the_mean_size": 14.6, "mean_absolute_difference_in_changes_between_members_as_percent_of_their_mean_size": 5.2}, "ωB97M-V against r²SCAN+rVV10": {"on_each_member's_sign": {"agree": 3, "disagree": 0}, "on_each_pair's_order": {"agree": 3, "disagree": 0}, "mean_difference": -0.18, "mean_absolute_difference_as_percent_of_the_mean_size": 3.9, "mean_absolute_difference_in_changes_between_members_as_percent_of_their_mean_size": 1.5}, "RPBE against r²SCAN+rVV10": {"on_each_member's_sign": {"agree": 3, "disagree": 0}, "on_each_pair's_order": {"agree": 3, "disagree": 0}, "mean_difference": -1.59, "mean_absolute_difference_as_percent_of_the_mean_size": 34.4, "mean_absolute_difference_in_changes_between_members_as_percent_of_their_mean_size": 33.3}}}]}